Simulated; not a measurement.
{"material": "amorphous SiO₂/largely crystalline HfO₂ with an oxide layer of 50% Al and 50% Y", "family": "dipole layers between amorphous silica and largely crystalline hafnia", "design": {"dopant": "Y", "codopant": "Al", "share": 50}, "added_cations_1e14_per_cm2": {"Al": 3.63, "Y": 3.63}, "method": "Learned potentials made this structure. NEP89 quenched the two films, and PET-MAD relaxed them, and then, with every mass set to 25 u, melted the middle of the stack at 5000 K, held it at 3200 K for 4.5 ps, cooled it to 1400 K in 9 ps and then to 100 K, and relaxed it. r²SCAN at 500 eV (PAW, Γ point, dipole correction) then relaxed it for up to 12 steps, towards 0.12 eV/Å. Atoms tagged 0 stayed where the potentials put them, and those tagged 2 moved as one body. The undoped stacks' and crystalline oxides' values were calculated beforehand in the DFT code, with the same PAW files. A threshold shift is the vacuum step of a blank, which is the same stack with a layer of HfO₂, less this stack's.", "check_against_measurements": "This method missed its check: for six elements, differences between mean shifts were 0.32 V off, where 0.25 was allowed and predicting no change gives 0.44. That supports a large change's direction, and not its size. The other quantities are unchecked. Measured with Al alone, in other stacks: +40 mV for each 10¹⁴/cm² (Suarez-Segovia et al., IEEE Electron Device Letters), and +0.12 V for 0.56 nm of its oxide (Zheng et al., IEEE Transactions on Electron Devices, 2022). Measured with Y alone, in other stacks: −0.14 V for 0.1 nm of its oxide, and −0.22 V for 0.7 nm (Zheng et al., IEEE Transactions on Electron Devices, 2022).", "limits": "There is no silicon channel, gate metal or fixed charge, and the layer was put at the interface by hand. The potentials have no explicit long-range electrostatics. PET-MAD's energies favour large dipoles more than r²SCAN's do, so it probably exaggerates differences between layers. The slab's free faces can set its gap. The melt's height is fixed by an assumed volume for each oxide, which the added thickness mostly repeats.", "note": "This is one small glass. Its step scatters from glass to glass by 0.6 to 1.2 V, depending on the layer, so only the mean of many is a prediction. A state's shares are as the DFT code divides it among the atoms, and another division would give other shares.", "zero_of_the_shifts": "The blank only adds HfO₂ to HfO₂, which should shift nothing, yet its vacuum step lies 0.26 ± 0.05 V from that of the stack with no layer, for an unknown cause. So the zero of these shifts is unsure by about that much, and those from the blank were mostly more negative than the measured ones. This layer's mean shift is negative from the blank and positive from the stack with no layer, so the calculation doesn't show which way it moves a threshold.", "threshold_shift_of_all_cells_V": {"mean": -0.181, "standard_error": 0.07, "cells": 128, "mean_from_the_stack_with_no_layer": 0.084}, "r2SCAN": {"vacuum_step_hafnia_less_silica_eV": -1.444, "slab_gap_eV": 3.979, "highest_filled_state_shares": {"Si": 0.03, "O": 0.95, "Hf": 0.01, "Y": 0.02, "Al": 0.0}, "lowest_empty_state_shares": {"Si": 0.0, "O": 0.46, "Hf": 0.54, "Y": 0.0, "Al": 0.0}, "threshold_shift_V": 0.823, "largest_force_left_eV_per_angstrom": 0.102, "dopants": {"Al": {"effective_coordination_number": 4.15, "oxygen_bond_angstrom": 1.788, "share_of_its_oxygens_on_Si": 0.44, "share_of_its_oxygens_on_Hf": 0.56}, "Y": {"effective_coordination_number": 4.73, "oxygen_bond_angstrom": 2.235, "share_of_its_oxygens_on_Si": 0.7, "share_of_its_oxygens_on_Hf": 0.55}}, "Si_O_Si_bridges": 37, "oxygens_on_one_Si": 22, "O_O_bonds": 0}, "structure_from_the_learned_potentials": {"cell_angstrom": [10.5, 10.5, 29.0], "elements": "Si O O Si Si O O O O Si O O O Si O Si O Si O O O O Si O Si Si Si Si O O Si O O O Si Si Si Si O O O O Si O O O Si O O O O O O O O Si O O O O O O O O O Si O Si O Si O Si O O O Hf O O Hf O Hf Hf Hf O O Hf Hf O Hf O O O Hf O Hf O O O O O Hf Hf O O Hf O Hf O O O O O O Hf Hf O O Hf O O O O O Hf O Hf O O O Hf O Hf O O O Hf Hf O O Hf O O O O Y Y O O O O O Al O Y Al O O Al Al Y O O O O", "tags": "01111010111010101101110001110011001101001000010100111111110111100010000121221121212121122221121111212221221111211112212212112222221221121211212111111111111111111111", "positions_angstrom": [[6.169, 8.598, 8.527], [1.04, 10.267, 11.266], [9.746, 3.164, 9.661], [10.05, 9.962, 10.796], [6.111, 1.934, 14.507], [3.147, 6.063, 6.768], [3.417, 5.464, 10.61], [7.966, 6.501, 6.025], [5.454, 8.427, 9.979], [8.537, 8.821, 13.208], [4.656, 10.121, 15.534], [3.481, 0.656, 8.188], [7.322, 5.842, 13.268], [1.668, 5.991, 7.458], [7.813, 4.92, 16.237], [1.436, 3.488, 6.159], [4.273, 7.394, 14.91], [2.094, 0.271, 12.402], [7.749, 8.847, 8.719], [0.201, 5.028, 15.415], [4.939, 1.096, 10.273], [1.698, 7.075, 11.749], [9.06, 3.06, 6.505], [9.16, 4.525, 7.149], [2.323, 1.757, 8.376], [9.99, 3.929, 11.066], [7.524, 5.867, 11.661], [1.902, 6.082, 10.521], [2.502, 4.258, 5.146], [5.231, 5.897, 5.368], [8.722, 7.787, 9.478], [8.649, 4.794, 11.279], [0.892, 1.212, 8.897], [1.892, 6.64, 8.938], [7.913, 8.21, 17.161], [1.673, 4.438, 15.907], [6.396, 6.218, 6.512], [4.215, 5.825, 14.618], [6.425, 4.864, 7.449], [9.197, 1.808, 7.538], [1.967, 2.88, 15.695], [5.918, 7.503, 7.368], [6.14, 3.351, 6.872], [2.119, 2.193, 6.823], [5.834, 2.175, 7.942], [3.016, 2.772, 9.465], [3.899, 4.96, 5.795], [5.396, 5.087, 15.513], [10.445, 3.09, 5.564], [4.702, 3.563, 6.123], [2.692, 5.306, 14.937], [2.799, 1.633, 11.824], [0.796, 4.877, 10.822], [7.076, 3.164, 14.051], [6.069, 5.538, 11.005], [3.82, 2.274, 10.794], [4.694, 3.402, 11.494], [9.224, 0.594, 9.967], [7.493, 2.953, 5.99], [7.24, 5.106, 19.009], [7.999, 7.2, 10.815], [10.031, 8.58, 9.998], [1.167, 0.72, 13.651], [9.209, 6.753, 8.356], [0.376, 6.528, 6.538], [5.028, 0.92, 8.606], [9.053, 9.961, 12.109], [9.854, 1.72, 9.02], [5.696, 10.062, 8.106], [9.309, 6.097, 6.908], [1.32, 4.409, 7.519], [4.645, 5.029, 11.531], [7.405, 10.177, 22.036], [9.743, 6.223, 19.238], [2.151, 2.441, 23.802], [5.655, 3.813, 22.327], [3.855, 0.978, 17.972], [9.002, 8.727, 20.235], [3.907, 6.396, 23.429], [5.579, 8.89, 20.211], [2.154, 3.811, 22.329], [6.548, 9.687, 14.916], [9.154, 9.063, 22.329], [2.245, 9.041, 20.189], [5.657, 5.251, 23.853], [7.308, 9.989, 19.538], [5.805, 4.613, 17.644], [7.403, 7.651, 21.845], [0.407, 6.398, 23.429], [0.402, 7.65, 21.845], [9.154, 7.692, 23.802], [3.355, 8.697, 17.801], [3.895, 7.805, 19.537], [5.656, 0.001, 23.852], [4.138, 2.136, 19.63], [9.199, 3.584, 20.335], [4.715, 2.298, 15.217], [2.194, 6.552, 19.56], [2.152, 7.691, 23.804], [0.626, 8.973, 18.174], [2.154, 9.062, 22.331], [7.406, 6.398, 23.428], [3.899, 7.65, 21.846], [6.861, 8.731, 13.066], [0.405, 1.148, 23.427], [0.404, 10.175, 22.039], [0.443, 2.629, 19.588], [4.047, 3.666, 18.178], [0.45, 1.228, 18.117], [7.066, 1.097, 15.583], [0.401, 2.399, 21.843], [9.955, 1.703, 15.377], [2.222, 1.307, 19.928], [9.555, 5.295, 17.127], [7.376, 2.818, 19.733], [9.154, 0.001, 23.853], [3.898, 2.399, 21.843], [7.971, 6.651, 19.99], [0.406, 4.927, 22.04], [2.155, 0.0, 23.853], [4.501, 6.074, 18.62], [5.652, 2.442, 23.798], [5.961, 1.058, 19.761], [1.983, 10.444, 18.442], [2.157, 5.25, 23.854], [3.905, 1.148, 23.427], [9.152, 2.442, 23.798], [3.905, 4.926, 22.039], [5.652, 7.692, 23.801], [9.155, 3.813, 22.327], [1.492, 8.138, 15.009], [7.405, 1.149, 23.426], [3.904, 10.175, 22.039], [6.793, 2.861, 17.786], [2.259, 0.272, 16.148], [5.654, 9.063, 22.328], [3.106, 8.747, 15.795], [7.4, 2.402, 21.842], [5.561, 3.584, 20.281], [0.555, 7.772, 19.648], [9.156, 5.251, 23.853], [8.519, 1.132, 19.427], [7.406, 4.928, 22.037], [2.074, 3.843, 20.013], [0.809, 6.711, 13.68], [9.045, 1.471, 13.492], [3.31, 9.746, 12.635], [6.808, 8.07, 16.008], [4.448, 5.479, 13.072], [9.431, 7.54, 13.225], [9.188, 7.306, 16.882], [3.919, 1.115, 16.234], [9.794, 3.482, 17.946], [5.244, 9.633, 11.713], [1.159, 1.389, 15.271], [7.975, 9.834, 17.559], [10.073, 2.887, 12.286], [7.043, 4.849, 14.649], [2.859, 5.012, 18.802], [8.778, 1.517, 17.155], [7.188, 7.787, 18.596], [8.594, 9.798, 14.516], [1.702, 4.976, 17.431], [6.098, 0.783, 13.321]]}, "structure_after_r2SCAN": {"cell_angstrom": [10.5, 10.5, 29.0], "elements": "Si O O Si Si O O O O Si O O O Si O Si O Si O O O O Si O Si Si Si Si O O Si O O O Si Si Si Si O O O O Si O O O Si O O O O O O O O Si O O O O O O O O O Si O Si O Si O Si O O O Hf O O Hf O Hf Hf Hf O O Hf Hf O Hf O O O Hf O Hf O O O O O Hf Hf O O Hf O Hf O O O O O O Hf Hf O O Hf O O O O O Hf O Hf O O O Hf O Hf O O O Hf Hf O O Hf O O O O Y Y O O O O O Al O Y Al O O Al Al Y O O O O", "tags": "01111010111010101101110001110011001101001000010100111111110111100010000121221121212121122221121111212221221111211112212212112222221221121211212111111111111111111111", "positions_angstrom": [[6.169, 8.598, 8.527], [1.168, 10.254, 11.197], [9.782, 3.188, 9.627], [10.161, 9.97, 10.745], [6.286, 2.025, 14.332], [3.147, 6.063, 6.768], [3.634, 5.538, 10.462], [7.966, 6.501, 6.025], [5.482, 8.423, 9.99], [8.687, 8.82, 13.183], [4.85, 10.24, 15.419], [3.481, 0.656, 8.188], [7.436, 5.938, 13.176], [1.668, 5.991, 7.458], [8.016, 4.991, 16.078], [1.436, 3.488, 6.159], [4.442, 7.505, 14.729], [2.164, 0.281, 12.378], [7.749, 8.847, 8.719], [0.41, 5.106, 15.271], [4.954, 1.098, 10.266], [1.857, 7.05, 11.686], [9.06, 3.06, 6.505], [9.16, 4.525, 7.149], [2.323, 1.757, 8.376], [10.18, 3.938, 11.013], [7.701, 5.893, 11.592], [2.074, 6.051, 10.472], [2.502, 4.258, 5.146], [5.231, 5.897, 5.368], [8.773, 7.832, 9.445], [8.958, 4.95, 11.283], [0.892, 1.212, 8.897], [1.892, 6.64, 8.938], [8.077, 8.298, 17.019], [1.886, 4.531, 15.76], [6.396, 6.218, 6.512], [4.407, 5.932, 14.456], [6.425, 4.864, 7.449], [9.197, 1.808, 7.538], [2.159, 2.971, 15.542], [5.918, 7.503, 7.368], [6.14, 3.351, 6.872], [2.119, 2.193, 6.823], [5.834, 2.175, 7.942], [3.029, 2.774, 9.458], [3.899, 4.96, 5.795], [5.567, 5.198, 15.381], [10.445, 3.09, 5.564], [4.702, 3.563, 6.123], [2.898, 5.388, 14.783], [2.868, 1.652, 11.834], [1.061, 4.772, 10.77], [7.218, 3.265, 13.865], [6.31, 5.407, 10.878], [3.859, 2.293, 10.777], [4.751, 3.421, 11.45], [9.253, 0.609, 9.996], [7.493, 2.953, 5.99], [7.443, 5.231, 18.838], [8.078, 7.277, 10.801], [10.109, 8.624, 9.895], [1.196, 0.732, 13.588], [9.209, 6.753, 8.356], [0.376, 6.528, 6.538], [5.028, 0.92, 8.606], [9.223, 9.936, 12.085], [9.854, 1.72, 9.02], [5.696, 10.062, 8.106], [9.309, 6.097, 6.908], [1.32, 4.409, 7.519], [4.832, 5.047, 11.401], [7.604, 10.314, 21.856], [9.948, 6.35, 19.047], [2.35, 2.578, 23.622], [5.854, 3.95, 22.147], [4.059, 1.092, 17.814], [9.223, 8.855, 20.067], [4.106, 6.533, 23.25], [5.764, 9.027, 20.032], [2.354, 3.948, 22.149], [6.734, 9.78, 14.867], [9.353, 9.2, 22.149], [2.445, 9.178, 20.01], [5.857, 5.388, 23.673], [7.494, 10.105, 19.38], [5.983, 4.717, 17.499], [7.603, 7.788, 21.665], [0.606, 6.535, 23.25], [0.601, 7.787, 21.665], [9.354, 7.829, 23.623], [3.543, 8.809, 17.613], [4.085, 7.935, 19.35], [5.856, 0.138, 23.672], [4.336, 2.253, 19.462], [9.394, 3.72, 20.157], [4.907, 2.398, 15.065], [2.389, 6.688, 19.382], [2.351, 7.828, 23.625], [0.807, 9.105, 18.006], [2.353, 9.199, 22.151], [7.606, 6.534, 23.249], [4.099, 7.787, 21.666], [7.013, 8.784, 13.043], [0.604, 1.285, 23.247], [0.604, 10.312, 21.859], [0.641, 2.761, 19.408], [4.229, 3.778, 18.022], [0.643, 1.354, 17.939], [7.287, 1.227, 15.4], [0.6, 2.536, 21.663], [10.114, 1.861, 15.258], [2.414, 1.442, 19.753], [9.743, 5.403, 16.96], [7.574, 2.935, 19.563], [9.354, 0.138, 23.673], [4.098, 2.536, 21.664], [8.193, 6.735, 19.841], [0.606, 5.064, 21.86], [2.355, 0.137, 23.673], [4.692, 6.186, 18.468], [5.851, 2.58, 23.618], [6.157, 1.185, 19.61], [2.173, 10.571, 18.27], [2.357, 5.386, 23.674], [4.104, 1.286, 23.248], [9.351, 2.58, 23.619], [4.104, 5.063, 21.859], [5.852, 7.829, 23.621], [9.354, 3.95, 22.147], [1.634, 8.216, 14.925], [7.605, 1.286, 23.246], [4.103, 10.312, 21.859], [6.969, 2.967, 17.625], [2.445, 0.387, 15.995], [5.854, 9.2, 22.148], [3.273, 8.864, 15.605], [7.6, 2.539, 21.662], [5.762, 3.73, 20.095], [0.743, 7.909, 19.473], [9.355, 5.388, 23.673], [8.71, 1.241, 19.261], [7.605, 5.065, 21.857], [2.267, 3.985, 19.853], [0.97, 6.767, 13.609], [9.212, 1.463, 13.399], [3.387, 9.778, 12.703], [6.927, 8.121, 15.917], [4.647, 5.588, 12.913], [9.568, 7.533, 13.182], [9.355, 7.41, 16.712], [4.1, 1.231, 16.08], [9.989, 3.604, 17.784], [5.328, 9.633, 11.728], [1.301, 1.493, 15.172], [8.1, 9.94, 17.369], [10.23, 2.868, 12.201], [7.199, 4.915, 14.526], [3.061, 5.143, 18.648], [8.942, 1.636, 17.003], [7.406, 7.893, 18.482], [8.781, 9.806, 14.486], [1.919, 5.085, 17.272], [6.263, 0.838, 13.189]]}, "run_times": ["melt and quench of 2 cells with the learned potential PET-MAD, 64 runs (164 atoms): 1,967 to 5,320 s each on 4 vCPUs (AMD EPYC, Intel Xeon).", "r²SCAN relaxation, 128 runs (164 atoms): 101 to 835 s each on 16 vCPUs (AMD EPYC, Intel Xeon).", "HSE06 single point, 4 runs (164 atoms): 487 to 615 s each on 16 vCPUs (AMD EPYC)."]}